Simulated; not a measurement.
{"formula": "AlTaO4", "space_group": "C2/m", "property": "point defect", "of": {"defect": "interstitial Ta"}, "method": {"name": "DD-RSH-CAM supercell at one k-point, with the atoms held where r²SCAN left them after a search in PBEsol, and corrected for its size", "program": "VASP 6.6.1, with our DFT code for the band gap and the permittivities, and pydefect 0.10.1 for the correction", "known_error": "This sort of defect wasn't checked systematically, but donors' levels deeper than 0.1 eV were 0.4 eV from measured ones on average, and anion vacancies' 0.2 eV."}, "notes": ["Charges from +5 to −1 were calculated, in a supercell of 96 atoms whose images lie 9.9 Å apart. There, at one mean-value k-point, away from Γ, VASP relaxed 15 defect structures with PBEsol, and then, with r²SCAN, the best at each charge that the defect held. A relaxation stops, often at its first step in the second functional, once it is predicted to gain under 4 meV more in the first or 8 meV in the second, and that gain is counted. One that runs out of steps may have up to 50 meV left. The size correction (after Kumagai and Oba) uses a static permittivity of 9.0 to 13.3 by axis.", "Each charge's spin was chosen in PBEsol, at a k-point that splits degenerate levels, so a higher one may be the true one. Only its likeliest places were calculated, so a lower one may have been missed. Only the nearest neighbours are listed, so longer bonds may be left out.", "The remaining notes are on the crystal's structure and ground state.", "A real form can lie above another if it is made at high pressure or temperature. DFT can also misrank two forms, as r²SCAN puts rutile above anatase, and hcp Co above bcc.", "In a wide-gap oxide of Ti, V, Nb, Ta, Mo or W, the gap in r²SCAN is typically 0 to 15% below the measured edge of absorption, by our tests."], "caution": "Some of these results are doubtful; see the notes after them.", "values": {"host_band_gap_eV": 7.47, "stable_charges": [5, 4, 3, 2, 1, 0, -1], "transition_levels": [{"charges": "+5/+4", "above_valence_band_eV": 3.25, "below_conduction_band_eV": 4.21}, {"charges": "+4/+3", "above_valence_band_eV": 3.91, "below_conduction_band_eV": 3.56}, {"charges": "+3/+2", "above_valence_band_eV": 5.05, "below_conduction_band_eV": 2.42}, {"charges": "+2/+1", "above_valence_band_eV": 5.17, "below_conduction_band_eV": 2.3}, {"charges": "+1/0", "above_valence_band_eV": 5.77, "below_conduction_band_eV": 1.7}, {"charges": "0/-1", "above_valence_band_eV": 6.12, "below_conduction_band_eV": 1.34}]}, "structure": {"cell": {"a": 12.131, "b": 3.779, "c": 6.457, "beta": 107.69}, "sites": [["Al", "4i", 0.2009, 0, 0.3208], ["Ta", "4i", 0.1057, 0, 0.7334], ["O", "4i", 0.0576, 0, 0.3646], ["O", "4i", 0.1413, 0, 0.026], ["O", "4i", 0.2623, 0, 0.642], ["O", "4i", 0.3585, 0, 0.2974]], "relaxed_in": "r²SCAN", "starting_structure": "a measured one from the Crystallography Open Database"}, "ground_state": {"method": "r²SCAN", "program": "our DFT code", "energy_above_hull_meV_per_atom": 7, "magnetic_order": "none"}, "notes_on_the_results": {"notes": ["VASP then ran DD-RSH-CAM on seven of the defect's structures and on the perfect cell, with the atoms held. Those are the states that were stable in r²SCAN or might become so, and the hybrid hasn't tested any other charge. The valence-band top is the perfect cell's highest level, moved by r²SCAN's step from its k-point to the true top, and the gap of 7.5 eV is DD-RSH-CAM's by our DFT code. These values leave out spin–orbit coupling, which hardly changes the ground state's gap. DD-RSH-CAM's share of exact exchange falls from 100% at short range to 27% at long range, which is the inverse of the crystal's electronic permittivity, and is half way between at 0.3 Å. Where a band edge is made of d levels whose shell isn't full, DD-RSH-CAM's gap can be far too wide: by 1 to 3 eV in the monoxides from MnO to NiO (Liu et al., 2020, J. Phys.: Condens. Matter 32, 015502). In our tests it is 0.7 eV too wide in TiO₂, whose shell is empty, and in LiCoO₂, whose cobalt has no moment, it is 6.5 eV where HSE06 gives 4.2.", "As the Fermi level rises through the gap, the defect's charge goes from +5 to +4, then +3, then +2, then +1, then 0, then −1. (+5/+4) lies 3.25 eV above the valence-band top and 4.21 eV below the conduction-band bottom. (+4/+3) lies 3.91 eV above the valence-band top and 3.56 eV below the conduction-band bottom. (+3/+2) lies 5.05 eV above the valence-band top and 2.42 eV below the conduction-band bottom. (+2/+1) lies 5.17 eV above the valence-band top and 2.30 eV below the conduction-band bottom. (+1/0) lies 5.77 eV above the valence-band top and 1.70 eV below the conduction-band bottom. (0/−1) lies 6.12 eV above the valence-band top and 1.34 eV below the conduction-band bottom.", "Counting from the valence-band top, the study from r²SCAN's energies, in HSE06's gap of 5.7 eV, has (+5/+4) at 2.29 eV; (+4/+3) at 2.92 eV; (+3/+2) at 3.80 eV; (+2/+1) at 3.84 eV; (+1/0) at 4.59 eV; (0/−1) at 5.03 eV. That puts (+5/+4) 3.45 eV, (+4/+3) 2.82 eV, (+3/+2) 1.94 eV, (+2/+1) 1.91 eV, (+1/0) 1.15 eV and (0/−1) 0.71 eV below HSE06's conduction-band bottom.", "At a charge of +3, with two unpaired electrons and 84% of the atoms' spin on one Ta, it has 7 O at 2.13 to 2.34 Å. At a charge of +2, with one unpaired electron and 75% of the atoms' spin on one Ta, it has 7 O at 2.18 to 2.39 Å. At a charge of +4, with one unpaired electron and 89% of the atoms' spin on one Ta, it has 7 O at 2.08 to 2.34 Å. At a charge of +1, it has 4 O at 2.11 to 2.15 Å. At a charge of +5, it has 7 O at 2.00 to 2.40 Å.", "At a charge of +5, DD-RSH-CAM leaves a force of 0.8 eV/Å, net of any in the perfect cell, on an atom, so that state might gain up to some tenths of an eV by relaxing.", "Where Ta has a partly filled d or f shell, its levels are less sure, since its structures and spins are r²SCAN's, and a hybrid too can misplace such a shell. At a charge of +5 the correction for the cell's size is 4.6 eV. It takes the charge as a point, and hasn't been tested here at so high a charge, so what rests on that state is less sure than usual.", "The charge +2 is stable by only 0.06 eV, which is within this method's error, so it may not be stable at all.", "The remaining notes are on the crystal's structure and ground state.", "The crystal lies 7 meV per atom above another structure of this formula, a measured one (COD 9004254) in space group Pbcn."]}, "run_times": {"this_property": ["Our DFT code, r²SCAN DFPT permittivity and Born charges with their ground state (12 atoms, 72 k-points, further k-points of its own for the field's response): 6 s on 16 vCPUs (AMD EPYC).", "Our DFT code, RPA@r²SCAN dielectric matrix at one q-point with its ground state (12 atoms, 6 k-points, 1,265 empty bands, 150 eV screening cutoff): 18 s on 16 vCPUs (AMD EPYC).", "Our DFT code, DD-RSH-CAM single point (12 atoms, 36 k-points): 22 s on 16 vCPUs (AMD EPYC).", "Our DFT code, DD-RSH-CAM's screened stand-in single point with band energies (12 atoms, 36 k-points, bands at 7 k-points): 50 s on 16 vCPUs (AMD EPYC).", "Our DFT code, r²SCAN single point (12 atoms, 72 k-points): 5 s on 4 vCPUs (Intel Xeon Platinum 8375C).", "Our DFT code, HSE06 single point with band energies (12 atoms, 36 k-points, bands at 7 k-points): 35 s on 16 vCPUs (AMD EPYC).", "Our DFT code, r²SCAN single point with band energies (12 atoms, 128 k-points, bands at 4 k-points): 8 s on 4 vCPUs (AMD EPYC).", "Our DFT code, r²SCAN DFPT Γ-point phonons, permittivity and Born charges with their ground state (12 atoms, 72 k-points, further k-points of its own for the field's response): 15 s on 16 vCPUs (AMD EPYC).", "pydefect, finite-size charge corrections, 25 runs: 2 to 3 s each on 4 vCPUs (AMD EPYC), summing to 68 s.", "Its runs, timed or not, include those on the perfect crystal, and the semilocal search for the defect's structures."]}}